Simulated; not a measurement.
{"material": "amorphous SiO₂/largely crystalline HfO₂ with an oxide layer of P, at 3.6×10¹⁴ cations/cm²", "family": "thinner and thicker dipole layers between amorphous silica and largely crystalline hafnia", "design": {"dopant": "P", "codopant": null, "share": 50, "cations": 4}, "added_cations_1e14_per_cm2": {"P": 3.63}, "method": "Learned potentials made this structure. NEP89 quenched the two films, and PET-MAD relaxed them, and then, with every mass set to 25 u, melted the middle of the stack at 5000 K, held it at 3200 K for 4.5 ps, cooled it to 1400 K in 9 ps and then to 100 K, and relaxed it. r²SCAN at 500 eV (PAW, Γ point, dipole correction) then relaxed it for up to 12 steps, towards 0.12 eV/Å. Atoms tagged 0 stayed where the potentials put them, and those tagged 2 moved as one body. The undoped stacks' and crystalline oxides' values were calculated beforehand in the DFT code, with the same PAW files. A threshold shift is the vacuum step of a blank, which is the same stack with a layer of HfO₂, less this stack's. In trials with P alone, at eight cations a cell, no chain of bonds joined the silica to the hafnia in 3 of 16 cells. The shift of such a cell is that of two separate faces with the oxide between them, and not of a bonded gate stack. The blank's layer has as many cations as this one. What HSE06 adds to the blank is taken from a blank with eight. No cell was tested for whether bonds still join the silica to the hafnia.", "check_against_measurements": "At this dose the method failed its check. With La, Al and Y, mean shifts from the blank were 0.165 V off, where predicting no shift gives 0.166, though the three came out in the measured order. From the stack with no layer, which wasn't the check's zero, they were 0.05 V off. The measured values were interpolated or scaled from other doses, and the other elements and quantities are unchecked at this one. No measured shift was compared for P.", "limits": "There is no silicon channel, gate metal or fixed charge, and the layer was put at the interface by hand. The potentials have no explicit long-range electrostatics. PET-MAD's energies favour large dipoles more than r²SCAN's do, so it probably exaggerates differences between layers. The slab's free faces can set its gap. The melt's height is fixed by an assumed volume for each oxide, which the added thickness mostly repeats.", "note": "This is one small glass. Its step scatters from glass to glass by 0.6 to 1.2 V, depending on the layer, so only the mean of many is a prediction. A state's shares are as the DFT code divides it among the atoms, and another division would give other shares.", "zero_of_the_shifts": "The blank only adds HfO₂ to HfO₂, which should shift nothing, yet its vacuum step lies 0.21 ± 0.05 V from that of the stack with no layer, for an unknown cause. So the zero of these shifts is unsure by about that much, and those from the blank were mostly more negative than the measured ones.", "threshold_shift_of_all_cells_V": {"mean": -0.43, "standard_error": 0.091, "cells": 123, "mean_from_the_stack_with_no_layer": -0.207}, "r2SCAN": {"vacuum_step_hafnia_less_silica_eV": -1.59, "slab_gap_eV": 4.287, "highest_filled_state_shares": {"Si": 0.0, "O": 0.94, "Hf": 0.01, "P": 0.05}, "lowest_empty_state_shares": {"Si": 0.0, "O": 0.4, "Hf": 0.6, "P": 0.0}, "threshold_shift_V": 0.33, "largest_force_left_eV_per_angstrom": 0.096, "dopants": {"P": {"effective_coordination_number": 3.88, "oxygen_bond_angstrom": 1.537, "share_of_its_oxygens_on_Si": 0.31, "share_of_its_oxygens_on_Hf": 0.62}}, "Si_O_Si_bridges": 45, "oxygens_on_one_Si": 6, "O_O_bonds": 0}, "structure_from_the_learned_potentials": {"cell_angstrom": [10.5, 10.5, 29.0], "elements": "Si O Si O O O O O O Si O O O O Si Si O Si O Si O O O O Si O Si Si O O Si O O Si Si Si O O O Si O Si O O O Si Si Si Si O O O O O O O O O O O Si Si O O Si O O Si O O O O O O O Hf Hf O O Hf O O O Hf O O Hf O Hf O O Hf O Hf O O Hf Hf O O Hf O O Hf O O O O Hf Hf Hf O O O O O Hf O Hf O O O O O O O O Hf Hf O O O Hf Hf Hf O O O O O O Hf Hf O O P O O P O P P O O O O O O", "tags": "00010100001101010001111001111001111101100101001000011001000111011110001111212111112121212121211111221211212122221112212222211211122122121222122211111111111111", "positions_angstrom": [[9.522, 5.212, 6.676], [1.116, 10.161, 7.886], [8.882, 2.516, 6.669], [1.375, 9.857, 11.913], [2.77, 6.05, 5.843], [8.788, 4.28, 13.23], [8.828, 3.955, 5.892], [6.67, 3.954, 9.242], [2.35, 8.626, 5.961], [1.227, 9.735, 6.296], [0.234, 7.751, 13.134], [8.232, 6.657, 13.364], [7.623, 1.512, 6.402], [4.637, 8.22, 10.382], [9.323, 7.994, 6.615], [3.412, 4.425, 9.409], [2.025, 3.406, 5.581], [4.542, 7.228, 9.126], [2.175, 1.933, 7.631], [2.622, 0.297, 11.409], [8.615, 2.035, 11.879], [0.815, 1.905, 9.78], [2.443, 1.849, 11.814], [5.944, 7.46, 8.308], [6.15, 8.318, 6.928], [3.952, 10.094, 12.009], [9.323, 7.725, 13.907], [9.942, 8.216, 9.659], [2.754, 0.231, 9.779], [8.635, 5.38, 8.043], [1.447, 2.0, 6.174], [7.379, 10.399, 11.03], [6.109, 2.118, 11.199], [7.535, 10.117, 14.526], [9.246, 3.516, 11.872], [1.45, 2.84, 10.973], [1.71, 0.561, 5.453], [4.268, 3.096, 9.68], [5.252, 8.024, 12.981], [3.375, 7.465, 6.411], [9.518, 6.581, 5.833], [7.228, 1.222, 11.945], [7.717, 8.217, 6.508], [4.265, 5.756, 9.749], [3.365, 7.484, 8.037], [2.111, 4.739, 6.557], [1.218, 8.238, 11.951], [8.258, 4.146, 9.018], [6.875, 0.624, 7.568], [3.033, 4.495, 7.852], [9.944, 7.774, 8.121], [6.973, 0.716, 13.465], [0.332, 3.361, 11.994], [5.924, 9.937, 7.02], [8.842, 2.826, 8.267], [8.324, 8.166, 10.034], [4.935, 7.755, 5.956], [0.576, 4.932, 7.055], [10.242, 9.147, 5.927], [9.962, 9.852, 9.972], [8.322, 9.819, 9.893], [5.795, 2.659, 9.696], [5.98, 1.523, 8.56], [0.602, 7.585, 10.575], [4.131, 8.486, 11.872], [8.911, 4.307, 10.495], [8.631, 9.168, 13.79], [1.67, 0.915, 8.784], [10.326, 1.927, 6.297], [8.086, 10.448, 8.413], [2.128, 4.189, 10.369], [2.735, 7.685, 12.14], [7.006, 9.255, 18.229], [9.856, 9.465, 18.467], [1.484, 4.826, 23.542], [2.891, 7.836, 16.177], [8.49, 6.271, 22.012], [10.169, 1.442, 17.776], [8.539, 6.946, 19.831], [10.481, 7.767, 19.443], [1.45, 6.364, 15.664], [1.35, 1.267, 19.894], [6.732, 2.436, 21.536], [1.184, 10.466, 17.869], [1.478, 2.383, 23.479], [6.63, 6.289, 17.853], [3.233, 3.678, 23.118], [1.57, 6.607, 19.958], [6.734, 3.685, 23.123], [1.403, 3.742, 19.263], [4.987, 10.077, 23.539], [2.996, 2.64, 19.488], [10.231, 7.678, 21.521], [3.294, 7.786, 19.379], [8.429, 1.345, 19.838], [1.701, 9.05, 19.287], [8.44, 0.26, 17.836], [5.166, 10.358, 18.307], [6.737, 10.405, 21.725], [8.49, 10.083, 23.536], [6.664, 2.625, 19.346], [3.237, 5.149, 21.727], [3.35, 6.416, 17.739], [6.676, 7.673, 19.413], [10.234, 10.404, 21.715], [4.794, 3.786, 19.607], [3.232, 2.428, 21.531], [9.617, 7.297, 15.461], [4.988, 1.02, 22.016], [10.237, 8.932, 23.105], [1.485, 1.017, 22.004], [10.226, 2.432, 21.525], [2.013, 1.416, 16.211], [6.682, 1.26, 17.931], [8.551, 3.788, 18.808], [8.486, 2.39, 23.488], [4.988, 6.268, 22.015], [6.318, 3.786, 17.523], [3.239, 8.931, 23.109], [6.748, 7.684, 21.53], [3.241, 7.677, 21.526], [3.239, 10.401, 21.718], [4.981, 4.829, 23.547], [3.894, 8.882, 17.601], [5.004, 8.961, 19.806], [1.487, 7.635, 23.474], [5.084, 1.239, 19.876], [10.234, 2.659, 19.403], [7.916, 4.901, 17.153], [8.497, 7.64, 23.487], [6.736, 5.156, 21.733], [3.714, 9.045, 14.682], [8.485, 1.024, 22.01], [1.486, 6.263, 22.008], [4.852, 5.114, 18.132], [4.98, 2.386, 23.492], [0.019, 6.832, 17.692], [4.992, 7.636, 23.485], [8.486, 4.834, 23.543], [10.236, 5.15, 21.722], [4.996, 6.402, 19.813], [6.742, 8.933, 23.115], [10.233, 3.68, 23.114], [1.488, 10.077, 23.529], [7.474, 5.077, 15.186], [0.062, 6.311, 16.264], [3.547, 3.157, 17.367], [4.851, 7.057, 15.36], [5.042, 8.296, 14.51], [3.155, 0.921, 18.249], [7.585, 5.227, 13.649], [3.364, 1.702, 16.799], [9.877, 4.953, 16.328], [4.618, 1.015, 16.339], [6.266, 9.128, 14.969], [1.437, 9.127, 16.472], [8.191, 0.173, 15.865], [6.373, 5.004, 12.87]]}, "structure_after_r2SCAN": {"cell_angstrom": [10.5, 10.5, 29.0], "elements": "Si O Si O O O O O O Si O O O O Si Si O Si O Si O O O O Si O Si Si O O Si O O Si Si Si O O O Si O Si O O O Si Si Si Si O O O O O O O O O O O Si Si O O Si O O Si O O O O O O O Hf Hf O O Hf O O O Hf O O Hf O Hf O O Hf O Hf O O Hf Hf O O Hf O O Hf O O O O Hf Hf Hf O O O O O Hf O Hf O O O O O O O O Hf Hf O O O Hf Hf Hf O O O O O O Hf Hf O O P O O P O P P O O O O O O", "tags": "00010100001101010001111001111001111101100101001000011001000111011110001111212111112121212121211111221211212122221112212222211211122122121222122211111111111111", "positions_angstrom": [[9.522, 5.212, 6.676], [1.116, 10.161, 7.886], [8.882, 2.516, 6.669], [1.428, 9.956, 11.864], [2.77, 6.05, 5.843], [8.997, 4.777, 13.162], [8.828, 3.955, 5.892], [6.67, 3.954, 9.242], [2.35, 8.626, 5.961], [1.227, 9.735, 6.296], [0.191, 7.988, 13.089], [8.147, 7.076, 13.206], [7.623, 1.512, 6.402], [4.643, 8.197, 10.408], [9.323, 7.994, 6.615], [3.389, 4.441, 9.407], [2.025, 3.406, 5.581], [4.542, 7.228, 9.126], [2.175, 1.933, 7.631], [2.694, 0.368, 11.373], [8.442, 2.381, 12.202], [0.821, 1.908, 9.787], [2.488, 1.912, 11.791], [5.944, 7.46, 8.308], [6.15, 8.318, 6.928], [4.015, 10.143, 11.96], [9.263, 8.084, 13.806], [9.979, 8.282, 9.642], [2.807, 0.277, 9.747], [8.635, 5.38, 8.043], [1.447, 2.0, 6.174], [7.626, 10.661, 11.068], [6.032, 2.165, 11.167], [7.479, 10.391, 14.506], [9.264, 3.733, 11.935], [1.441, 2.866, 10.971], [1.71, 0.561, 5.453], [4.235, 3.102, 9.632], [5.245, 8.087, 13.055], [3.375, 7.465, 6.411], [9.518, 6.581, 5.833], [7.183, 1.414, 11.988], [7.717, 8.217, 6.508], [4.26, 5.759, 9.749], [3.365, 7.484, 8.037], [2.111, 4.739, 6.557], [1.242, 8.349, 11.921], [8.258, 4.146, 9.018], [6.875, 0.624, 7.568], [3.033, 4.495, 7.852], [9.944, 7.774, 8.121], [6.735, 0.835, 13.427], [0.321, 3.362, 12.002], [5.924, 9.937, 7.02], [8.842, 2.826, 8.267], [8.383, 8.286, 10.105], [4.935, 7.755, 5.956], [0.576, 4.932, 7.055], [10.242, 9.147, 5.927], [10.055, 9.924, 9.903], [8.416, 9.934, 9.912], [5.761, 2.679, 9.66], [5.98, 1.523, 8.56], [0.654, 7.657, 10.553], [4.154, 8.526, 11.893], [8.94, 4.348, 10.471], [8.661, 9.569, 13.753], [1.67, 0.915, 8.784], [10.326, 1.927, 6.297], [8.086, 10.448, 8.413], [2.098, 4.221, 10.357], [2.738, 7.771, 12.203], [6.912, 10.156, 18.173], [9.752, 10.311, 18.335], [1.389, 5.781, 23.423], [2.766, 8.598, 16.152], [8.394, 7.226, 21.893], [10.051, 2.29, 17.631], [8.44, 7.839, 19.757], [10.369, 8.631, 19.322], [1.379, 7.046, 15.718], [1.241, 2.166, 19.764], [6.638, 3.39, 21.417], [1.07, 11.307, 17.724], [1.383, 3.338, 23.361], [6.621, 7.18, 17.74], [3.138, 4.634, 23.0], [1.466, 7.516, 19.846], [6.639, 4.64, 23.004], [1.313, 4.615, 19.1], [4.892, 11.032, 23.42], [2.915, 3.535, 19.326], [10.136, 8.633, 21.402], [3.194, 8.693, 19.295], [8.336, 2.235, 19.722], [1.595, 9.933, 19.166], [8.335, 1.103, 17.694], [5.076, 11.238, 18.208], [6.642, 11.36, 21.607], [8.395, 11.038, 23.418], [6.572, 3.524, 19.205], [3.142, 6.104, 21.608], [3.185, 7.267, 17.732], [6.596, 8.566, 19.308], [10.139, 11.36, 21.596], [4.672, 4.719, 19.402], [3.137, 3.383, 21.412], [9.462, 7.671, 15.376], [4.892, 1.975, 21.898], [10.142, 9.887, 22.986], [1.39, 1.972, 21.885], [10.131, 3.387, 21.406], [1.914, 2.123, 16.086], [6.604, 2.149, 17.784], [8.439, 4.669, 18.746], [8.39, 3.345, 23.369], [4.892, 7.223, 21.896], [6.254, 4.686, 17.412], [3.144, 9.886, 22.99], [6.652, 8.638, 21.411], [3.146, 8.632, 21.407], [3.144, 11.356, 21.599], [4.886, 5.784, 23.428], [3.823, 9.703, 17.489], [4.897, 9.877, 19.713], [1.392, 8.59, 23.355], [4.985, 2.168, 19.742], [10.15, 3.524, 19.263], [7.882, 5.731, 17.058], [8.402, 8.594, 23.368], [6.641, 6.111, 21.614], [3.841, 9.417, 14.615], [8.39, 1.979, 21.891], [1.391, 7.218, 21.889], [4.811, 6.085, 17.956], [4.885, 3.341, 23.374], [-0.247, 7.537, 17.641], [4.897, 8.591, 23.366], [8.392, 5.789, 23.425], [10.141, 6.105, 21.604], [4.93, 7.32, 19.678], [6.647, 9.888, 22.996], [10.138, 4.634, 22.996], [1.393, 11.032, 23.41], [7.549, 5.546, 15.071], [-0.005, 6.876, 16.284], [3.425, 3.92, 17.178], [4.758, 7.359, 15.507], [5.07, 8.495, 14.558], [3.047, 1.734, 18.152], [7.675, 5.586, 13.53], [3.258, 2.46, 16.675], [9.93, 5.473, 16.416], [4.506, 1.756, 16.223], [6.364, 9.238, 14.987], [1.315, 9.864, 16.397], [8.062, 0.647, 15.778], [6.514, 5.171, 12.75]]}, "run_times": ["melt and quench of 2 cells with the learned potential PET-MAD, 64 runs (158 atoms): 2,179 to 6,415 s each on 4 vCPUs (AMD EPYC, Intel Xeon).", "r²SCAN relaxation, 128 runs (158 atoms): 103 to 735 s each on 16 vCPUs (AMD EPYC, Intel Xeon).", "HSE06 single point, 4 runs (158 atoms): 361 to 470 s each on 16 vCPUs (AMD EPYC)."]}